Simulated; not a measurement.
{"material": "amorphous Nb₆₀Ti₁₉Hf₁₃Zr₈ oxide", "family": "optical oxide films and glasses", "design": {"base": "Nb", "second": "Hf", "second_percent": 13, "third": "Ti", "third_percent": 19, "fourth": "Zr", "fourth_percent": 8}, "nominal_atomic_percent": {"Hf": 3.94, "Nb": 18.18, "O": 69.7, "Ti": 5.76, "Zr": 2.42}, "method": "One cell of this glass, which learned potentials quenched from the melt and DFT then relaxed. One cell's values scatter about the glass's. Springs kept the hot anions from pairing. So fast a quench leaves more disorder than a real glass has, and the composition may really crystallise or unmix. VASP then calculated the cells in r²SCAN+rVV10 at one k-point, without spin. A learned potential proposes how the ions follow a strain or a field, and directions in which it slides are pinned. That can leave one cell's modulus a fifth too high. The moduli are Voigt's averages, an upper bound. Neighbours are counted within 1.32 times the cation's usual distance to its three nearest anions, and their means are over the cations. The mean bond length averages each kind of bond's median. The formation energy is from the elements' crystals and molecules, with no correction. The electrons' responses are plain r²SCAN's. The spectrum is of independent electrons on a finer mesh, with the empty bands raised by HSE06's shift. Tauc's line is fitted where α is 30,000 to 200,000 per cm, and no gap is given where it ends well below the cells' lowest transitions. The index is at 633 nm, from ε∞ in a finite field, with that spectrum's dispersion.", "check_against_measurements": {"summary": "Against measurements on dense films and bulk glasses of oxides and oxynitrides, this method's mean error, and its root-mean-square error in a change, were: density 1% low and 5% (45 cases); Young's modulus 18% low and 21% (29 cases); index 1% high and 3% (34 cases); dielectric constant κ 3% low and 37% (76 cases); Tauc gap 13% low and 23% (31 cases, and 1 with no value). Over amorphous materials of all sorts, they were 1% high and 2% for 50 bond lengths, and 1% high and 13% for 53 coordination numbers. No formation energy or thermal conductivity was compared.", "properties": {"density": {"bar": "met", "least_change_taken_as_resolved": "12%"}, "Young's modulus": {"bar": "missed, with an error in a change of 21% (23% among films), against a bar of 11% and 64% for predicting no change", "least_change_taken_as_resolved": "26%"}, "refractive index": {"bar": "missed, with an error in a change of 4.1% among films, against a bar of 3.5% and 19% for predicting no change", "least_change_taken_as_resolved": "7%"}, "dielectric constant κ": {"bar": "missed, with an error in a change of 37% (45% among films), against a bar of 15% and 90% for predicting no change", "least_change_taken_as_resolved": "57%"}, "Tauc gap": {"bar": "missed, with an error in a change of 23%, against a bar of 9% and 39% for predicting no change", "least_change_taken_as_resolved": "26%"}, "mean bond length": {"bar": "missed, with an error in a change of 2.7% among films, against a bar of 2% and 22% for predicting no change", "least_change_taken_as_resolved": "4%"}, "mean coordination number": {"bar": "missed, with an error in a change of 13% (15% among films), against a bar of 10% and 69% for predicting no change", "least_change_taken_as_resolved": "17%"}}}, "atoms_in_the_cell": {"Hf": 4, "Nb": 18, "O": 69, "Ti": 6, "Zr": 2}, "density_g_per_cm3": 4.864, "youngs_modulus_gpa": 88.369, "mean_coordination": 5.533, "mean_bond_length_angstrom": 1.974, "formation_energy_ev_per_atom": -3.085, "static_dielectric_constant": 20.523, "refractive_index": 2.178, "tauc_gap_ev": 4.291, "bulk_modulus_gpa": 68.381, "shear_modulus_gpa": 34.395, "electronic_dielectric_constant": 4.51, "hse06_gap_between_levels_at_gamma_ev": 4.311, "failures": [], "structure_from_the_learned_potential": {"cubic_cell_side_angstrom": 11.074, "positions_angstrom": {"Hf": [[7.282, 0.737, 0.623], [9.158, 2.981, 7.289], [9.302, 4.0, 1.394], [10.052, 1.626, 10.262]], "Nb": [[7.098, 0.133, 8.365], [8.454, 9.276, 5.808], [1.912, 6.924, 8.61], [5.877, 3.442, 2.551], [4.628, 7.173, 3.8], [8.145, 6.271, 3.481], [2.802, 5.07, 1.628], [0.717, 0.014, 2.374], [5.37, 8.105, 7.327], [7.189, 5.705, 9.683], [8.827, 8.736, 10.806], [8.753, 1.369, 3.981], [0.915, 8.021, 5.926], [2.604, 2.653, 4.23], [3.097, 10.739, 5.665], [1.289, 7.709, 0.637], [4.306, 9.994, 2.27], [4.091, 3.625, 9.281]], "O": [[8.469, 10.187, 7.428], [3.53, 8.326, 2.681], [4.705, 4.518, 1.615], [0.018, 0.851, 0.934], [10.538, 8.265, 0.197], [2.106, 3.59, 2.706], [0.223, 0.369, 9.322], [2.221, 8.311, 10.145], [8.178, 4.878, 8.203], [4.499, 9.405, 0.172], [3.323, 6.768, 0.624], [2.089, 2.653, 8.847], [6.243, 6.407, 3.189], [0.195, 6.478, 5.081], [8.516, 2.285, 0.404], [8.63, 10.64, 10.467], [9.281, 1.59, 5.745], [8.282, 7.523, 9.567], [1.665, 0.239, 6.803], [10.418, 11.002, 3.523], [3.678, 1.545, 5.685], [6.191, 9.368, 8.41], [3.441, 5.826, 3.483], [5.588, 4.641, 5.583], [2.475, 4.133, 0.073], [9.573, 2.687, 2.998], [6.052, 0.373, 10.054], [3.262, 0.242, 1.294], [4.507, 2.973, 3.884], [0.811, 8.306, 7.825], [10.812, 3.481, 0.15], [7.106, 8.119, 6.222], [4.646, 3.066, 7.669], [6.225, 0.866, 7.003], [4.606, 7.49, 5.611], [3.963, 10.79, 3.899], [7.804, 10.549, 4.582], [1.976, 9.232, 4.988], [1.719, 1.062, 3.768], [0.576, 5.388, 7.992], [10.327, 4.076, 6.141], [8.248, 5.101, 11.041], [7.508, 4.363, 2.533], [0.872, 6.288, 10.214], [3.9, 7.664, 8.532], [3.063, 11.003, 9.325], [2.155, 6.634, 6.613], [5.806, 8.936, 3.418], [5.745, 4.407, 9.803], [8.384, 8.147, 3.775], [8.284, 0.183, 2.286], [1.217, 6.23, 1.795], [10.242, 8.82, 5.751], [5.864, 6.975, 10.448], [6.965, 2.155, 4.109], [10.526, 2.972, 8.805], [6.01, 2.143, 1.338], [6.138, 6.358, 7.783], [1.205, 9.317, 1.787], [7.288, 3.28, 6.64], [9.583, 5.746, 2.433], [8.204, 5.667, 5.209], [4.153, 2.121, 10.434], [2.96, 5.191, 8.936], [4.24, 9.805, 6.666], [1.899, 3.737, 5.523], [7.841, 8.583, 1.262], [6.041, 10.63, 1.751], [8.44, 1.514, 8.742]], "Ti": [[7.394, 9.604, 2.867], [6.992, 5.162, 6.551], [4.134, 0.323, 10.664], [0.721, 5.061, 6.151], [1.706, 0.854, 8.517], [4.274, 7.802, 10.483]], "Zr": [[0.942, 4.208, 9.678], [5.542, 2.588, 5.804]]}}, "structure_relaxed_by_dft": {"cubic_cell_side_angstrom": 11.057, "positions_angstrom": {"Hf": [[7.268, 0.751, 0.62], [9.122, 2.989, 7.299], [9.319, 3.985, 1.406], [10.035, 1.618, 10.257]], "Nb": [[7.074, 0.14, 8.35], [8.448, 9.243, 5.802], [1.909, 6.935, 8.605], [5.88, 3.444, 2.554], [4.628, 7.146, 3.788], [8.151, 6.267, 3.465], [2.814, 5.044, 1.617], [0.688, 11.05, 2.397], [5.355, 8.094, 7.307], [7.194, 5.694, 9.673], [8.824, 8.731, 10.781], [8.731, 1.37, 3.991], [0.929, 7.994, 5.901], [2.593, 2.638, 4.22], [3.088, 10.715, 5.644], [1.289, 7.686, 0.647], [4.306, 9.974, 2.26], [4.081, 3.643, 9.275]], "O": [[8.447, 10.185, 7.408], [3.533, 8.296, 2.657], [4.717, 4.528, 1.606], [11.039, 0.818, 0.951], [10.538, 8.264, 0.17], [2.107, 3.564, 2.685], [0.219, 0.37, 9.304], [2.217, 8.312, 10.134], [8.179, 4.87, 8.188], [4.494, 9.403, 0.175], [3.325, 6.739, 0.611], [2.08, 2.652, 8.821], [6.245, 6.379, 3.17], [0.216, 6.453, 5.039], [8.5, 2.298, 0.419], [8.607, 10.637, 10.454], [9.244, 1.594, 5.76], [8.264, 7.507, 9.557], [1.651, 0.222, 6.774], [10.376, 10.966, 3.554], [3.664, 1.545, 5.672], [6.182, 9.36, 8.392], [3.442, 5.798, 3.474], [5.585, 4.676, 5.549], [2.489, 4.118, 0.049], [9.583, 2.681, 3.018], [6.034, 0.384, 10.039], [3.245, 0.236, 1.291], [4.497, 2.991, 3.882], [0.833, 8.312, 7.81], [10.813, 3.452, 0.156], [7.107, 8.078, 6.239], [4.628, 3.097, 7.648], [6.196, 0.882, 6.991], [4.595, 7.478, 5.603], [3.96, 10.781, 3.886], [7.774, 10.532, 4.591], [1.982, 9.208, 4.95], [1.708, 1.039, 3.774], [0.557, 5.405, 7.983], [10.308, 4.071, 6.138], [8.246, 5.08, 11.031], [7.524, 4.342, 2.531], [0.866, 6.284, 10.21], [3.903, 7.644, 8.54], [3.058, 10.995, 9.286], [2.169, 6.63, 6.604], [5.795, 8.903, 3.408], [5.743, 4.4, 9.793], [8.379, 8.149, 3.794], [8.263, 0.202, 2.291], [1.225, 6.208, 1.807], [10.232, 8.767, 5.771], [5.865, 6.97, 10.449], [6.958, 2.175, 4.103], [10.507, 2.964, 8.788], [5.973, 2.127, 1.35], [6.123, 6.341, 7.789], [1.184, 9.288, 1.812], [7.262, 3.305, 6.621], [9.588, 5.755, 2.411], [8.225, 5.653, 5.185], [4.127, 2.129, 10.424], [2.951, 5.192, 8.91], [4.237, 9.783, 6.659], [1.901, 3.727, 5.515], [7.863, 8.563, 1.272], [6.04, 10.606, 1.745], [8.399, 1.534, 8.744]], "Ti": [[7.389, 9.596, 2.873], [6.987, 5.189, 6.531], [4.109, 0.337, 10.642], [0.714, 5.045, 6.135], [1.693, 0.858, 8.484], [4.283, 7.792, 10.475]], "Zr": [[0.932, 4.199, 9.646], [5.512, 2.614, 5.802]]}}, "run_times": ["melt and quench on the learned potential PET-MAD-S 1.6, 6 runs (99 atoms): 8,394 to 10,618 s each on 4 vCPUs (AMD EPYC).", "r²SCAN+rVV10 relaxation in VASP, 6 runs (99 atoms): 456 to 1,196 s each on 16 vCPUs (AMD EPYC, Intel Xeon).", "r²SCAN response to a field in VASP, 4 runs (99 atoms): 1,679 to 3,039 s each on 16 vCPUs (AMD EPYC, Intel Xeon).", "r²SCAN+rVV10 force constants in VASP, 4 runs (99 atoms): 664 to 1,427 s each on 16 vCPUs (AMD EPYC, Intel Xeon).", "r²SCAN+rVV10 elastic constants in VASP, 5 runs (99 atoms): 1,043 to 1,799 s each on 16 vCPUs (AMD EPYC, Intel Xeon).", "HSE06 levels in VASP, 4 runs (99 atoms): 218 to 399 s each on 16 vCPUs (AMD EPYC, Intel Xeon).", "r²SCAN optical spectrum in VASP, 4 runs (99 atoms): 637 to 781 s each on 16 vCPUs (AMD EPYC, Intel Xeon).", "r²SCAN+rVV10 elastic constants in VASP, with no result: 981 s on 16 vCPUs (Intel Xeon)."]}